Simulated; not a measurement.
{"formula": "Hf3V8Mo", "space_group": "P3m1", "property": "relaxed structure and formation energy", "method": {"name": "r²SCAN", "program": "dft", "known_error": "On alloys and other crystals with few anions or none in our tests, it missed measured formation enthalpies by 0.05 eV per atom and volumes by 1.5% on average. Its competing phases and elements may have used any of our builds. Put on one zero, their energies agreed within 0.13 meV per atom in nine of ten, but about one magnetic run in fifty ended in another state."}, "notes": ["A learned potential took the relaxation's first steps, and DFT finished it. No distortion of lower symmetry was looked for, except any that an order of spins or orbitals brings, so the crystal may be unstable against one.", "The values with spin–orbit coupling rest on a further run, with no atom moved. All the others leave it out.", "The hull is built from a list of measured and predicted phases of these elements, in the same method. Most of those were relaxed by a learned potential and then loosely by DFT, which in a few left the potential's cell as it was.", "In our tests the cohesive energies of 22 transition metals missed by 0.4 eV per atom on average, and a compound carries its elements' errors in proportion.", "The states at the Fermi level are averaged over about 0.1 eV.", "A label such as Hf1 counts that element's sites, in the structure's order.", "The formation energy is relative to hcp Hf, bcc V and bcc Mo.", "Our list of phases has no other structure of this formula, so none was compared."], "values": {"formation_energy_eV_per_atom": 0.009, "energy_above_hull_meV_per_atom": 52, "cohesive_energy_eV_per_atom": 5.17, "band_gap_eV": 0.0, "states_at_fermi_level_per_eV_per_atom": 1.54, "unenhanced_sommerfeld_coefficient_mJ_per_K2_per_mol_of_atoms": 3.62, "density_g_per_cm3": 9.24, "volume_Å3_per_atom": 15.56, "magnetic_order": "none", "formation_energy_with_spin_orbit_eV_per_atom": 0.002, "band_gap_with_spin_orbit_eV": 0.0, "states_at_fermi_level_with_spin_orbit_per_eV_per_atom": 1.41, "dimensions_of_bonding": 3, "is_polar": true, "nearest_neighbours_Å": {"V–V": 2.49, "V–Mo": 2.87, "Hf–V": 2.89}, "neighbours": {"Hf1": "12 V (3 at 2.89, 6 at 2.97 and 3 at 3.00 Å), 1 Hf at 3.10 Å and 3 Mo at 3.12 Å", "Hf2": "12 V (3 at 2.98, 3 at 3.01 and 6 at 3.02 Å) and 4 Hf (1 at 3.10 and 3 at 3.15 Å)", "Hf3": "12 V (6 at 2.98, 3 at 3.02 and 3 at 3.04 Å), 1 Mo at 3.04 Å and 3 Hf at 3.15 Å", "V1": "6 V (3 at 2.57 and 3 at 2.59 Å) and 6 Hf (3 at 3.01 and 3 at 3.02 Å) [icosahedron]", "V2": "6 V (3 at 2.49 and 3 at 2.51 Å), 3 Mo at 3.00 Å and 3 Hf at 3.00 Å [icosahedron]", "V3": "6 V (3 at 2.51, 1 at 2.59 and 2 at 2.62 Å), 1 Mo at 2.87 Å and 5 Hf (2 at 2.97, 2 at 3.02 and 1 at 3.04 Å) [icosahedron]", "V4": "6 V at 2.49 to 2.61 Å, 4 Hf (1 at 2.89 and 3 at 2.98 Å) and 2 Mo at 2.98 Å [icosahedron]", "Mo": "12 V (3 at 2.87, 6 at 2.98 and 3 at 3.00 Å) and 4 Hf (1 at 3.04 and 3 at 3.12 Å)"}, "lowest_mixture_of_other_formulas": [{"formula": "V14Mo", "space_group": "P-1", "share_of_atoms": 0.673, "formation_energy_eV_per_atom": -0.04, "structure_is_from": "our own calculations"}, {"formula": "Hf", "share_of_atoms": 0.211}, {"formula": "HfVMo", "space_group": "Imma", "share_of_atoms": 0.115, "formation_energy_eV_per_atom": -0.141, "structure_is_by_analogy": true}], "energy_above_that_mixture_meV_per_atom": 52}, "structure": {"cell": {"a": 5.132, "c": 8.187}, "sites": [["Hf", "1a", 0, 0, 0], ["Hf", "1a", 0, 0, 0.3783], ["Hf", "1b", "1/3", "2/3", 0.5099], ["V", "1c", "2/3", "1/3", 0.441], ["V", "1c", "2/3", "1/3", 0.9388], ["V", "3d", 0.4965, 0.5035, 0.1835], ["V", "3d", 0.8359, 0.1641, 0.6958], ["Mo", "1b", "1/3", "2/3", 0.8811]], "relaxed_in": "r²SCAN", "before_relaxation": {"source": "a calculated one from the Alexandria database", "space_group": "P3m1", "cell": {"a": 5.14, "c": 8.263}, "sites": [["Hf", "1a", 0, 0, 0], ["Hf", "1a", 0, 0, 0.3782], ["Hf", "1b", "1/3", "2/3", 0.5103], ["V", "1c", "2/3", "1/3", 0.4417], ["V", "1c", "2/3", "1/3", 0.9391], ["V", "3d", 0.4963, 0.5037, 0.1846], ["V", "3d", 0.836, 0.164, 0.6956], ["Mo", "1b", "1/3", "2/3", 0.8797]]}}, "notes_on_the_results": {"notes": ["No lower state came from starting with parallel or opposed spins."]}, "run_times": {"relaxation_and_ground_state": ["The learned potential PET-OMat, first guess at the structure, which DFT may not use (12 atoms): 8 s on 4 vCPUs (AMD EPYC).", "r²SCAN single point, 11 runs (12 atoms): from 19 s (240 k-points, light settings) to 92 s (240 k-points, spin-polarised, light settings) on 4 vCPUs (AMD EPYC), summing to 10 min.", "r²SCAN single point, 5 runs (spin-polarised, light settings): from 42 s (12 atoms, 240 k-points) to 1.8 min (24 atoms, 120 k-points) on 16 vCPUs (AMD EPYC), summing to 6.2 min.", "r²SCAN relaxation (12 atoms, 243 k-points, 6 steps): 18 s on 16 vCPUs (AMD EPYC).", "r²SCAN single point with band energies (12 atoms, 288 k-points, bands at 173 k-points): 21 s on 16 vCPUs (AMD EPYC).", "r²SCAN single point with density of states (12 atoms, 144 k-points, 1,152-point k-mesh for the density of states): 13 s on 16 vCPUs (AMD EPYC).", "r²SCAN+SOC single point with density of states (12 atoms, 144 k-points, 1,152-point k-mesh for the density of states): 48 s on 16 vCPUs (AMD EPYC).", "Together these used 2.8 vCPU-hours."]}}